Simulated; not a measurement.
{"formula": "Ag2Au3F6", "space_group": "R-3c", "property": "plasma frequency and Fermi velocity", "method": {"name": "r²SCAN", "program": "The DFT code and BoltzTraP2 26.3.1", "known_error": "In our tests on 28 metals, its plasma frequencies missed the measured ones by 13% in the median and were mostly too high, most of all in the magnets Fe and FeSn, at 1.7 and 2.6 times the measured."}, "notes": ["BoltzTraP2 interpolated the bands from 484 irreducible k-points. The sums over the Fermi surface are at 300 K, without spin–orbit coupling. The plasma frequency is Drude's, unscreened. All electrons are taken to have one mean free path λ, which isn't calculated. Correlations that make electrons heavier are left out."], "values": {"plasma_frequency_eV": 2.49, "rms_fermi_velocity_1e5_m_per_s": 2.97, "resistivity_times_mean_free_path_1e-16_ohm_m2": 28.3, "lowest_plasma_frequency_eV": 1.6, "highest_plasma_frequency_eV": 2.83, "resistivity_times_mean_free_path_along_best_axis_1e-16_ohm_m2": 24.9, "resistivity_times_mean_free_path_along_worst_axis_1e-16_ohm_m2": 39.2}, "structure": {"cell": {"a": 5.223, "c": 43.402}, "sites": [["Ag", "12c", 0, 0, 0.1667], ["Au", "18e", 0.3346, 0, 0.25], ["F", "36f", -0.0001, 0.3324, 0.8707]], "relaxed_in": "r²SCAN", "starting_structure": "a calculated one from the Alexandria database"}, "ground_state": {"method": "r²SCAN", "program": "dft", "energy_above_hull_meV_per_atom": 82, "magnetic_order": "none"}, "notes_on_the_results": {"notes": ["The plasma frequency is 2.83 eV in the ab plane and 1.60 along c, with a root mean square of 2.49. On their own k-mesh, these sums have 0.42 states per eV and atom at the Fermi level.", "The resistivity times λ is 24.9 × 10⁻¹⁶ Ω m² in the ab plane and 39.2 along c, with a harmonic mean of 28.3.", "The remaining notes are on the crystal's structure and ground state.", "The ground state's Fermi level lies about 0.3 eV below a gap of about 0.6 eV, with 2 holes between them for every 22 atoms."]}, "run_times": {"this_property": ["r²SCAN single point with band energies, 7 runs (22 atoms, 169 k-points): from 13 s (bands at 42 k-points) to 71 s (bands at 484 k-points) on 16 vCPUs, summing to 4.6 min.", "BoltzTraP2, band interpolation and Boltzmann transport, 4 runs (22 atoms, 4 bands): from 3 s (42 irreducible k-points) to 6 s (484 irreducible k-points) on 4 vCPUs (Intel Xeon), summing to 17 s.", "Together these used 75 vCPU-minutes."]}}